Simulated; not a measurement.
{"formula": "KBa2Ta3O10", "space_group": "P4/mmm", "property": "Bader charges", "method": {"name": "r²SCAN, with Bader's analysis of the density", "program": "our DFT code", "known_error": "In our tests on over 100 crystals, our DFT code's and VASP's mean charges of an element differed by 0.01 e in the median, and by about 0.3 e at most, in perchlorates, where our DFT code's match a calculation with all the electrons."}, "notes": ["Sites are numbered by element in the order of the structure's list, and are given only where an element's atoms differ by 0.05 e or more.", "A Bader charge is not an oxidation state: in a salt it's usually smaller, and in an alloy it also counts how the atoms share the space.", "Our own script averages the atoms' charges, and gives any maximum of the density on a bond between two like atoms of a non-metal or metalloid to those atoms.", "The values leave out spin–orbit coupling.", "The remaining notes are on the crystal's structure and ground state.", "The gap in r²SCAN is typically 20 to 30% too narrow, by our tests."], "structure": {"cell": {"a": 3.945, "c": 15.696}, "sites": [["K", "1a", 0, 0, 0], ["Ba", "2g", 0, 0, 0.3539], ["Ta", "1d", 0.5, 0.5, 0.5], ["Ta", "2h", 0.5, 0.5, 0.2043], ["O", "2e", 0, 0.5, 0.5], ["O", "2h", 0.5, 0.5, 0.092], ["O", "2h", 0.5, 0.5, 0.3742], ["O", "4i", 0, 0.5, 0.2303]], "relaxed_in": "r²SCAN", "starting_structure": "a calculated one, made by putting other elements into a structure from the Materials Project or the Crystallography Open Database and relaxing it with the learned potential PET-OMat"}, "values": {"mean_charges_e": {"K": 0.91, "Ba": 1.59, "Ta": 2.95, "O": -1.29}, "charges_of_unlike_sites_e": {"Ta1": 3.0, "Ta2": 2.92, "O1": -1.33, "O2": -1.13, "O3": -1.36, "O4": -1.33}, "mean_basin_volumes_Å3": {"K": 23.8, "Ba": 20.8, "Ta": 9.6, "O": 15.0}}, "ground_state": {"method": "r²SCAN", "program": "our DFT code", "energy_above_hull_meV_per_atom": 37, "magnetic_order": "none"}, "run_times": {"this_property": ["Our DFT code, r²SCAN single point with Bader charges (16 atoms, 196 k-points): 37 s on 4 vCPUs (Intel Xeon)."]}}